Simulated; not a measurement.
{"formula": "Sr2CeRhO6", "space_group": "P2_1/c", "property": "a calculation that gave no result", "of": {"calculation": "magnetocrystalline anisotropy", "settings": {"functional": "r2SCAN", "self-consistent": false}}, "method": {"name": "magnetocrystalline anisotropy, for the crystal as relaxed in r²SCAN", "program": "dft"}, "notes": ["The remaining notes are on the crystal's structure and ground state.", "r²SCAN leaves the 4f electron of trivalent Ce at the Fermi level, which can make an insulator a metal. A partly filled 4f shell has several states in r²SCAN, and a calculation can end in one that is up to 0.1 eV per atom above the lowest.", "r²SCAN can choose the wrong magnetic order, or give one to a crystal that really has none."], "caution": "The crystal's structure or ground state is in some doubt; see the notes after the results.", "structure": {"cell": {"a": 5.834, "b": 5.85, "c": 10.016, "beta": 125.11}, "sites": [["Sr", "4e", 0.2625, 0.0343, 0.7518], ["Ce", "2a", 0, 0, 0], ["Rh", "2d", 0.5, 0, 0.5], ["O", "4e", 0.1896, 0.0168, 0.2661], ["O", "4e", 0.2693, 0.7095, 0.0413], ["O", "4e", 0.3409, 0.2314, 0.0415]], "relaxed_in": "r²SCAN", "starting_structure": "a calculated one from the Alexandria database"}, "ground_state": {"method": "r²SCAN", "program": "dft", "energy_above_hull_meV_per_atom": 25, "magnetic_order": "ferromagnetic"}, "notes_on_the_results": {"notes": ["The anisotropy is not settled, since second variation couldn't be solved, and self-consistent runs alone aren't made for an order of so low a symmetry. The finest k-mesh has 168 points, with a smearing of 0.1 eV.", "The remaining notes are on the crystal's structure and ground state.", "Without a U, the gap in r²SCAN of a compound with moments on an open d shell can be several times too narrow.", "The ground state leaves out spin–orbit coupling, which is strong on Rh, and can change or remove the moments, and with them the order and any gap."]}, "run_times": {"this_calculation": ["r²SCAN single point with force-theorem magnetic anisotropy, stopped by an error (20 atoms, 168 k-points, spin-polarised): 3.1 min on 16 vCPUs (Intel Xeon).", "r²SCAN single point (20 atoms, 168 k-points, spin-polarised): 1.7 min on 16 vCPUs (Intel Xeon).", "pymatgen, Ewald sums of magnetic dipoles: 2 s on 4 vCPUs (AMD EPYC).", "Together these used 78 vCPU-minutes."]}}